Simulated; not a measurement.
{"formula": "Ba7Sr2Ag2", "space_group": "Cm", "property": "magnetic moments under pressure", "method": {"name": "r²SCAN, from cells of slightly less and more volume with the shape and atoms relaxed, at 0 K", "program": "dft", "known_error": "In our tests of r²SCAN on three strongly magnetic metals, the net moment's fall with pressure was within 12% of the measured one in two of them, but three times too small in YFe₂, and in 29 crystals whose d ln m/d ln V was 1 or more, another meta-GGA found no magnetic order in half, and typically differed by a factor of two in the rest."}, "caution": "Some of these results are doubtful; see the notes after them.", "structure": {"cell": {"a": 24.793, "b": 4.43, "c": 12.212, "beta": 115.8}, "sites": [["Ba", "2a", 0, 0, 0], ["Ba", "2a", 0.0119, 0, 0.6553], ["Ba", "2a", 0.179, 0, 0.0313], ["Ba", "2a", 0.3406, 0, 0.6386], ["Ba", "2a", 0.4942, 0, 0.3298], ["Ba", "2a", 0.6625, 0, 0.3451], ["Ba", "2a", 0.6856, 0, 0.7125], ["Sr", "2a", 0.3419, 0, 0.0046], ["Sr", "2a", 0.8348, 0, 0.3121], ["Ag", "2a", 0.1049, 0, 0.4887], ["Ag", "2a", 0.5695, 0, 0.8831]], "relaxed_in": "r²SCAN", "starting_structure": "a calculated one from the Alexandria database"}, "values": {"log_moment_slope_with_log_volume": null, "hydrostatic_bulk_modulus_GPa": null}, "ground_state": {"method": "r²SCAN", "program": "dft", "energy_above_hull_meV_per_atom": 29, "magnetic_order": "antiferromagnetic", "kind_of_order_is_decided_in_this_method": false}, "notes_on_the_results": {"notes": ["Under pressure the cell's shape doesn't follow smoothly, so the numbers that follow may be far off, and don't count as results. With 2% less and more volume (steps of 0.02 in ln V), and the shape and atoms relaxed, in the same magnetic order, the pressure changes by +0.15 and −0.26 GPa, which is a bulk modulus of 10.3 GPa. Each 1% of volume changes a by 0.65%, b by 0.35% and c by 0.54%, and the angles too. The integral of the spin density's size, which is 0.46 μB per atom, changes by +1.60% when squeezed and by +0.72% when stretched. Those make no single slope, as where the spin state changes. The squeezed side alone gives a d ln m/d ln V of −0.80 and the stretched side 0.36, and neither counts as a result.", "Its elastic constants didn't settle whether the structure is mechanically stable, and these results are for it with its symmetry kept.", "The remaining notes are on the crystal's structure and ground state.", "The crystal's relaxation began in space group Imm2 with 11 atoms in the primitive cell, and didn't keep that symmetry.", "The magnetic order is undecided, since the lowest states are too close to rank with confidence. DFT often gives a metal weak moments that the real one lacks, so this one's may not be real.", "Against the structure on which the magnetic orders were first compared, the lowest one's relaxation strains the crystal by up to 3.3% and shifts atoms by up to 0.43 Å.", "Relaxed from the crystal's structure, a start with parallel spins ends as low or lower, so the magnetic order is in doubt."]}, "run_times": {"this_property": ["r²SCAN relaxation in a fixed cell, 9 runs (22 atoms, 90 k-points, spin-polarised): from 18 min (3 steps) to 56 min (6 steps) on 16 vCPUs (Intel Xeon), summing to 5.4 h."]}}